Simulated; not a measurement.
{"series": "on hydroxylated monoclinic ZrO₂(001), with 7.5 bridging OH per nm²: ZrL₄ binds at O–H and loses L as HL", "what_changes": "the ligand L", "about": "These values are gathered from the members' own records, and the series may have further members that aren't given here. A pair of members is compared in the methods that have both. The methods disagree on it if two put it in opposite orders, each by more than any stated margin, and it's otherwise too close to tell if one is within that margin. Signs are counted likewise. A percentage is null where the mean size is within the margin. Agreement between methods doesn't show that they're right.", "quantities": [{"quantity": "the adsorption energy, in eV", "methods_and_checks": ["Plane-wave PAW DFT on slabs in the DFT code, with no zero-point terms. A learned potential proposed the structures, r²SCAN+rVV10 converged them, and any other method is a single point on those. This sort of step missed our check against measurements. Against 4 measured apparent activation energies, of silanes with silica's OH and of water with Al–CH₃, with zero-point terms added, r²SCAN+rVV10 was off by 0.27 eV on average (31% of their mean size), and too low in 2. On the same structures the error was 0.26 eV (30%) in HSE06-D3(BJ), 0.28 eV (33%) in rev-vdW-DF2, 0.48 eV (56%) in RPBE. Of 5 differences over 0.3 eV between those cases, r²SCAN+rVV10 had the right sign in 3, and was off by 0.45 eV (55%) on average. One reference was measured in supercritical CO₂, and one is our slope through two measured rates. No barrier of a metal precursor, or on a nitride, was checked. As a rough test of energies, one molecule's ligand exchanges in r²SCAN+rVV10 released this share of a whole cycle's measured heat, which includes the film's condensation: 72% for Al₂O₃. RPBE has no dispersion term, so can put a state that dispersion binds, as it does a large adsorbed molecule, far too high. The methods' agreement is therefore also counted without it."], "members": [{"member": "NEtMe", "note": "Its own record lists a doubt. Its largest rise ends at a product far above its lowest.", "r²SCAN+rVV10": -2.34, "HSE06-D3(BJ)": -2.53, "rev-vdW-DF2": -1.83, "RPBE": 1.64, "ωB97M-V": -2.56}, {"member": "NMe₂", "note": "Its own record lists a doubt.", "r²SCAN+rVV10": -2.35, "HSE06-D3(BJ)": -2.49, "rev-vdW-DF2": -1.75, "RPBE": 1.6, "ωB97M-V": -2.67}], "agreement": {"margin": 0.03, "all methods but RPBE": {"on_each_member's_sign": {"agree": 2, "disagree": 0}, "on_each_pair's_order": {"agree": 0, "disagree": 1}}, "all methods": {"on_each_member's_sign": {"agree": 0, "disagree": 2}, "on_each_pair's_order": {"agree": 0, "disagree": 1}}, "HSE06-D3(BJ) against r²SCAN+rVV10": {"on_each_member's_sign": {"agree": 2, "disagree": 0}, "on_each_pair's_order": {"agree": 0, "disagree": 0, "too_close_to_tell": 1}, "mean_difference": -0.165, "mean_absolute_difference_as_percent_of_the_mean_size": 7.0, "mean_absolute_difference_in_changes_between_members_as_percent_of_their_mean_size": null}, "rev-vdW-DF2 against r²SCAN+rVV10": {"on_each_member's_sign": {"agree": 2, "disagree": 0}, "on_each_pair's_order": {"agree": 0, "disagree": 0, "too_close_to_tell": 1}, "mean_difference": 0.555, "mean_absolute_difference_as_percent_of_the_mean_size": 23.7, "mean_absolute_difference_in_changes_between_members_as_percent_of_their_mean_size": null}, "ωB97M-V against r²SCAN+rVV10": {"on_each_member's_sign": {"agree": 2, "disagree": 0}, "on_each_pair's_order": {"agree": 0, "disagree": 0, "too_close_to_tell": 1}, "mean_difference": -0.27, "mean_absolute_difference_as_percent_of_the_mean_size": 11.5, "mean_absolute_difference_in_changes_between_members_as_percent_of_their_mean_size": null}, "RPBE against r²SCAN+rVV10": {"on_each_member's_sign": {"agree": 0, "disagree": 2}, "on_each_pair's_order": {"agree": 0, "disagree": 0, "too_close_to_tell": 1}, "mean_difference": 3.96, "mean_absolute_difference_as_percent_of_the_mean_size": 169.1, "mean_absolute_difference_in_changes_between_members_as_percent_of_their_mean_size": null}}}, {"quantity": "the reaction energy, in eV", "methods_and_checks": ["Plane-wave PAW DFT on slabs in the DFT code, with no zero-point terms. A learned potential proposed the structures, r²SCAN+rVV10 converged them, and any other method is a single point on those. This sort of step missed our check against measurements. Against 4 measured apparent activation energies, of silanes with silica's OH and of water with Al–CH₃, with zero-point terms added, r²SCAN+rVV10 was off by 0.27 eV on average (31% of their mean size), and too low in 2. On the same structures the error was 0.26 eV (30%) in HSE06-D3(BJ), 0.28 eV (33%) in rev-vdW-DF2, 0.48 eV (56%) in RPBE. Of 5 differences over 0.3 eV between those cases, r²SCAN+rVV10 had the right sign in 3, and was off by 0.45 eV (55%) on average. One reference was measured in supercritical CO₂, and one is our slope through two measured rates. No barrier of a metal precursor, or on a nitride, was checked. As a rough test of energies, one molecule's ligand exchanges in r²SCAN+rVV10 released this share of a whole cycle's measured heat, which includes the film's condensation: 72% for Al₂O₃. RPBE has no dispersion term, so can put a state that dispersion binds, as it does a large adsorbed molecule, far too high. The methods' agreement is therefore also counted without it."], "members": [{"member": "NEtMe", "note": "Its own record lists a doubt. Its largest rise ends at a product far above its lowest.", "r²SCAN+rVV10": -2.77, "HSE06-D3(BJ)": -3.0, "rev-vdW-DF2": -2.34, "RPBE": -0.08, "ωB97M-V": -3.06}, {"member": "NMe₂", "note": "Its own record lists a doubt.", "r²SCAN+rVV10": -2.8, "HSE06-D3(BJ)": -2.97, "rev-vdW-DF2": -2.37, "RPBE": -0.33, "ωB97M-V": -3.05}], "agreement": {"margin": 0.03, "all methods but RPBE": {"on_each_member's_sign": {"agree": 2, "disagree": 0}, "on_each_pair's_order": {"agree": 0, "disagree": 0, "too_close_to_tell": 1}}, "all methods": {"on_each_member's_sign": {"agree": 2, "disagree": 0}, "on_each_pair's_order": {"agree": 0, "disagree": 0, "too_close_to_tell": 1}}, "HSE06-D3(BJ) against r²SCAN+rVV10": {"on_each_member's_sign": {"agree": 2, "disagree": 0}, "on_each_pair's_order": {"agree": 0, "disagree": 0, "too_close_to_tell": 1}, "mean_difference": -0.2, "mean_absolute_difference_as_percent_of_the_mean_size": 7.2, "mean_absolute_difference_in_changes_between_members_as_percent_of_their_mean_size": null}, "rev-vdW-DF2 against r²SCAN+rVV10": {"on_each_member's_sign": {"agree": 2, "disagree": 0}, "on_each_pair's_order": {"agree": 0, "disagree": 0, "too_close_to_tell": 1}, "mean_difference": 0.43, "mean_absolute_difference_as_percent_of_the_mean_size": 15.4, "mean_absolute_difference_in_changes_between_members_as_percent_of_their_mean_size": null}, "ωB97M-V against r²SCAN+rVV10": {"on_each_member's_sign": {"agree": 2, "disagree": 0}, "on_each_pair's_order": {"agree": 0, "disagree": 0, "too_close_to_tell": 1}, "mean_difference": -0.27, "mean_absolute_difference_as_percent_of_the_mean_size": 9.7, "mean_absolute_difference_in_changes_between_members_as_percent_of_their_mean_size": null}, "RPBE against r²SCAN+rVV10": {"on_each_member's_sign": {"agree": 2, "disagree": 0}, "on_each_pair's_order": {"agree": 0, "disagree": 0, "too_close_to_tell": 1}, "mean_difference": 2.58, "mean_absolute_difference_as_percent_of_the_mean_size": 92.6, "mean_absolute_difference_in_changes_between_members_as_percent_of_their_mean_size": null}}}]}